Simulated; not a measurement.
{"formula": "Sc2Cr4Zn3C3", "space_group": "C2/c", "property": "electric field gradients and quadrupole couplings", "method": {"name": "r²SCAN", "program": "dft", "known_error": "In our tests on 74 crystals, none a known magnet or with a U, 83 quadrupole couplings lay typically 10% from the measured ones, but small ones can be far off, and in four salts with nearly degenerate d orbitals Fe's Mössbauer splittings were mostly 1.6 to 3 times too large."}, "notes": ["The gradients are for atoms at rest. Vzz is the tensor's principal value of largest size. A coupling is the size of eQVzz/h, for the isotope's tabulated quadrupole moment Q (Stone, IAEA, INDC(NDS)-0833, 2021). A site's number counts its element's sites in the structure's order.", "The gradients are those of the magnetic state, whose order, uneven filling of the orbitals or slight distortion can give a site a gradient or an asymmetry that the structure's symmetry forbids. Where it makes a site's atoms differ, the largest is given. An NQR line leaves out the hyperfine field of that order, which would split it.", "The remaining notes are on the crystal's structure and ground state.", "r²SCAN can give a metal moments that are too large, or that the real one lacks, and can choose the wrong order."], "caution": "Some of these results are doubtful; see the notes after them.", "structure": {"cell": {"a": 9, "b": 5.198, "c": 13.237, "beta": 103.64}, "sites": [["Sc", "8f", 0.0409, 0.0795, 0.8886], ["Cr", "8f", 0.1089, 0.4052, 0.0742], ["Cr", "8f", 0.2304, 0.4221, 0.4258], ["Zn", "4e", 0, 0.4278, 0.25], ["Zn", "8f", 0.2454, 0.1609, 0.2509], ["C", "4c", 0.25, 0.25, 0], ["C", "8f", 0.0866, 0.26, 0.4997]], "relaxed_in": "r²SCAN", "starting_structure": "a calculated one from the Open Quantum Materials Database"}, "values": {"sites": {"Sc": {"Vzz_1e21_V_per_m2": 2.11, "asymmetry": 0.6, "Vzz_axis": "at 46° to its shortest bond (to C)", "isotope": "45Sc", "quadrupole_coupling_size_MHz": 11.2, "highest_NQR_line_MHz": 2.31}, "Cr1": {"Vzz_1e21_V_per_m2": -2.05, "asymmetry": 0.87, "isotope": "53Cr", "quadrupole_coupling_size_MHz": 7.43, "highest_NQR_line_MHz": 4.16}, "Cr2": {"Vzz_1e21_V_per_m2": -2.01, "asymmetry": 0.94, "isotope": "53Cr", "quadrupole_coupling_size_MHz": 7.3, "highest_NQR_line_MHz": 4.16}, "Zn1": {"Vzz_1e21_V_per_m2": -4.66, "asymmetry": 0.57, "isotope": "67Zn", "quadrupole_coupling_size_MHz": 13.8, "highest_NQR_line_MHz": 3.91}, "Zn2": {"Vzz_1e21_V_per_m2": -5.24, "asymmetry": 0.5, "isotope": "67Zn", "quadrupole_coupling_size_MHz": 15.5, "highest_NQR_line_MHz": 4.44}, "C1": {"Vzz_1e21_V_per_m2": 0.89, "asymmetry": 0.12}, "C2": {"Vzz_1e21_V_per_m2": -0.71, "asymmetry": 0.6}}}, "ground_state": {"method": "r²SCAN", "program": "dft", "energy_above_hull_meV_per_atom": 0, "magnetic_order": "antiferromagnetic"}, "notes_on_the_results": {"notes": ["At Cr1, Cr2, Zn1, Zn2, C1 and C2, a coarser mesh of k-points may change the gradient by up to a quarter, or by 0.04 × 10²¹ V/m² where it is small.", "Where the asymmetry is near 1, Vzz's sign and axis say little."]}, "run_times": {"this_property": ["r²SCAN single point with electric field gradients, 2 runs (24 atoms, spin-polarised): 6.4 min (297 k-points) and 10 min (676 k-points) on 16 vCPUs (Intel Xeon)."]}}